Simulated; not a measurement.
{"formula": "Al5As2PSe3", "space_group": "Pmm2", "property": "lattice thermal conductivity", "of": {"temperature_K": 600}, "method": {"name": "the phonons' Boltzmann equation with three-phonon, four-phonon and isotope scattering, and wave-like tunnelling between branches, on forces from r²SCAN", "program": "The DFT code, phono3py 4.13 and FourPhonon 1.3, with our own scripts for the force constants", "known_error": "In our test of r²SCAN near 300 K on 44 crystals that are bonded in three dimensions, it lay typically 13% above single crystals' measured values and 50% above polycrystals', and one in ten was off by a factor of 2."}, "notes": ["As and P are ordered here on sites with like surroundings, over which a real sample may mix them at random. The conductivity is the ordered model's. Scattering by disorder is left out, so the disordered alloy's may be several times lower, above all where it mixes unlike masses.", "The conductivity is a mean over directions, for the perfect lattice as it is at 0 K, whether or not that survives to this temperature.", "The force constants were fitted to the forces in 128 randomly displaced supercells, with Born charges found by perturbation theory with r²SCAN.", "The strongest bonds set the cubic forces' share, which says little of a loosely held atom.", "The carriers' medians are weighted by the heat that each mode carries, and that of the free path needn't be the product of the other two. These medians follow whichever modes still carry the heat, so more scattering can raise them.", "The carriers' speed along a direction is only its part that way, and the figures that name no direction are of the mean.", "Branches are counted from the lowest at each wavevector.", "The phonons' mesh has 825 wavevectors, and a listed mode's share of the heat is that of all its equivalent wavevectors together. The modes nearest Γ also stand for the longer waves that the mesh misses, so their shares, and those of the lowest frequencies, depend on the mesh. The four-phonon rates are sampled at random, so the lifetime and share of a mode that is scattered mostly that way can be far off.", "Tunnelling between branches is in the conductivity, and is left out of the shares of the heat and of the medians.", "An element's sites are numbered in the order in which the structure lists them.", "Wavevectors q are in the reciprocal axes of the conventional cell.", "The remaining notes are on the crystal's structure and ground state.", "The gap in r²SCAN is typically 20 to 30% too narrow, by our tests."], "structure": {"cell": {"a": 3.923, "b": 11.793, "c": 5.609}, "sites": [["Al", "1a", 0, 0, 0], ["Al", "2g", 0, 0.3412, 0.0043], ["Al", "2h", 0.5, 0.1637, 0.5115], ["As", "2g", 0, 0.1695, 0.2539], ["P", "1c", 0.5, 0, 0.7572], ["Se", "1b", 0, 0.5, 0.2478], ["Se", "2h", 0.5, 0.3379, 0.7401]], "relaxed_in": "r²SCAN", "starting_structure": "a calculated one, made by putting other elements into a structure from the Materials Project or the Crystallography Open Database and relaxing it with the learned potential PET-OMat"}, "values": {"conductivity_W_per_m_K": 6.3, "conductivity_by_axis_W_per_m_K": {"a": 9.2, "b": 4.6, "c": 5.1}, "isotopically_pure_conductivity_W_per_m_K": 6.4, "conductivity_in_100_nm_grains_W_per_m_K": 3.9, "conductivity_by_axis_within_one_100_nm_grain_W_per_m_K": {"a": 6.3, "b": 2.5, "c": 3.0}, "frequency_below_which_heat_is_carried_in_100_nm_grains_cm-1": {"50%": 78, "90%": 151}, "percent_of_heat_by_the_lowest_three_branches_in_100_nm_grains": 44, "lattice_thermal_diffusivity_mm2_per_s": 3.7, "isochoric_heat_capacity_MJ_per_m3_K": 1.7, "heat_carriers": {"median_free_path_nm": 44, "median_speed_km_per_s": 2.5, "median_lifetime_ps": 18, "percent_of_heat_capacity_that_carries_half_the_heat": 1.3}, "heat_carriers_along_the_best_direction": {"median_speed_km_per_s": 2.0, "median_lifetime_ps": 11, "percent_of_heat_capacity_that_carries_half_the_heat": 1.8}, "heat_carriers_along_the_worst_direction": {"median_speed_km_per_s": 1.9, "median_lifetime_ps": 32, "percent_of_heat_capacity_that_carries_half_the_heat": 0.27}, "frequency_below_which_heat_is_carried_cm-1": {"50%": 54, "90%": 135}, "percent_of_heat_by_frequency_cm-1": {"0 to 40": 37, "40 to 60": 17, "60 to 80": 14, "80 to 100": 9, "100 to 120": 8, "120 to 140": 7, "140 to 160": 4, "over 160": 5}, "percent_of_heat_by_branch": {"1": 24, "2": 21, "3": 16, "4": 5, "5": 5, "6": 4, "7 to 33": 25}, "modes_that_carry_the_most_heat": [{"branch": 3, "at": "q = (0, 1/5, 0)", "equivalent_wavevectors": 2, "frequency_cm-1": 31, "speed_km_per_s": 5.2, "lifetime_ps": 69, "percent_of_heat": 2.3}, {"branch": 1, "at": "q = (1/15, 1/5, 1/11)", "equivalent_wavevectors": 8, "frequency_cm-1": 24, "speed_km_per_s": 2.6, "lifetime_ps": 87, "percent_of_heat": 2.2}, {"branch": 3, "at": "q = (0, 0, 1/11)", "equivalent_wavevectors": 2, "frequency_cm-1": 26, "speed_km_per_s": 4.7, "lifetime_ps": 84, "percent_of_heat": 2.1}, {"branch": 2, "at": "q = (1/15, 0, 1/11)", "equivalent_wavevectors": 4, "frequency_cm-1": 22, "speed_km_per_s": 2.7, "lifetime_ps": 120, "percent_of_heat": 1.8}, {"branch": 2, "at": "q = (0, 1/5, 1/11)", "equivalent_wavevectors": 4, "frequency_cm-1": 22, "speed_km_per_s": 2.7, "lifetime_ps": 120, "percent_of_heat": 1.8}, {"branch": 3, "at": "q = (1/15, 0, 0)", "equivalent_wavevectors": 2, "frequency_cm-1": 32, "speed_km_per_s": 5.2, "lifetime_ps": 53, "percent_of_heat": 1.7}, {"branch": 2, "at": "q = (1/15, 1/5, 0)", "equivalent_wavevectors": 4, "frequency_cm-1": 30, "speed_km_per_s": 3.4, "lifetime_ps": 69, "percent_of_heat": 1.6}, {"branch": 3, "at": "q = (1/15, 1/5, 0)", "equivalent_wavevectors": 4, "frequency_cm-1": 38, "speed_km_per_s": 4.4, "lifetime_ps": 39, "percent_of_heat": 1.6}], "heat_capacity_weighted_anharmonic_linewidth_percent_of_frequency": 1.4, "cubic_forces_at_classical_thermal_displacements_percent_of_harmonic": 23, "four_phonon_percent_of_heat_carrying_phonons_scattering": 22, "tunnelling_percent_of_conductivity": 2}, "ground_state": {"method": "r²SCAN", "program": "dft", "energy_above_hull_meV_per_atom": 6, "magnetic_order": "none"}, "notes_on_the_results": {"notes": ["The conductivity would be 37% higher without four-phonon scattering, and 2% lower in the relaxation-time approximation.", "Our own correction for the longest sound waves, which phono3py's mesh samples poorly, gives 11% of the conductivity.", "The grains' walls are taken to scatter every phonon. The conductivity in grains includes 0.14 W/(m K) of tunnelling, which was calculated again with the walls' scattering added to the modes' widths. The values by axis within one grain include tunnelling.", "By the fitted force constants, the lowest optical mode at Γ is 53 cm⁻¹, moving the atoms mostly along a, with 84% of its kinetic energy on Se (83% on Se1); and the lowest mode of the waves that double the cell, at q = (0, 1/2, 0), is 24 cm⁻¹, moving the atoms mostly along a, with 37% of its kinetic energy on As, 28% on Al (13% on Al3) and 27% on Se (27% on Se2). Under 40 cm⁻¹ the fit can be off by tens of cm⁻¹, and can hide a weak instability. A mode can be low because its atoms are heavy, so these shares needn't show which atom is held most loosely.", "A separate calculation of its harmonic spectrum, by frozen waves, found no imaginary mode at its own wavevectors."]}, "run_times": {"this_property": ["Drawing of randomly displaced supercells: 1 s on 4 vCPUs (Intel Xeon).", "r²SCAN single point, 128 runs: from 8 s (33 atoms, 12 k-points) to 20 s (55 atoms, 12 k-points) on 16 vCPUs, summing to 27 min.", "r²SCAN single point, 4 runs (33 atoms, 10 k-points): 20 to 23 s each on 4 vCPUs (AMD EPYC), summing to 85 s.", "r²SCAN DFPT permittivity and Born charges with their ground state (11 atoms, 64 k-points, further k-points of its own for the field's response): 36 s on 16 vCPUs (AMD EPYC).", "phono3py and FourPhonon, phonon Boltzmann transport with three-phonon scattering and randomly sampled four-phonon processes, after a fit of force constants to given forces (11 atoms, 825 three-phonon q-points): 2.9 min on 16 vCPUs (AMD EPYC).", "Together these used 8.1 vCPU-hours."]}}